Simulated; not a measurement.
{"formula": "BiGaO3", "space_group": "P4mm", "property": "Seebeck coefficient against doping and temperature", "of": {"carriers": "holes"}, "method": {"name": "Boltzmann equation at a constant relaxation time, on r²SCAN's bands with spin–orbit coupling", "program": "The DFT code and BoltzTraP2 26.3.1", "known_error": "In our only tests with gaps over 1 eV in r²SCAN, on three oxides and TiCoSb, whose gaps reach 2.2 eV, it fell short of all 14 measured coefficients, typically by a third."}, "notes": ["BoltzTraP2 interpolated the bands from 275 k-points that symmetry leaves distinct, and misses further points near the edges by about 1 meV.", "Each mass is that of one parabolic band with as many holes and the same conductivity or Seebeck coefficient.", "The values without an axis are for grains of all orientations side by side.", "While one sign of carrier conducts, the coefficient depends on how the relaxation time changes with energy, and not on its length. The second set of values has scattering in proportion to the density of states, which in doped crystals missed measurements by more, nearly always falling short, and sometimes had the wrong sign.", "Doping only moves the Fermi level in the static crystal's bands, which is crude at 10²¹ per cm³. Phonon drag and polarons are left out, and whether the crystal can be so doped or so heated isn't calculated.", "The remaining notes are on the crystal's structure and ground state.", "With spin–orbit coupling a gap in r²SCAN is usually too narrow, so it needn't be nearer the real one than the gap without."], "caution": "Some of these results are doubtful; see the notes after them.", "structure": {"cell": {"a": 3.675, "c": 4.746}, "sites": [["Bi", "1a", 0, 0, 0], ["Ga", "1b", 0.5, 0.5, 0.4394], ["O", "1b", 0.5, 0.5, 0.8218], ["O", "2c", 0.5, 0, 0.2947]], "relaxed_in": "r²SCAN", "starting_structure": "a calculated one from the Open Quantum Materials Database"}, "values": {"net_doping_per_cm3": [1e+18, 1e+19, 1e+20, 1e+21], "seebeck_coefficient_microvolt_per_K": {"300 K": [563, 366, 179, 61], "600 K": [662, 464, 271, 111], "900 K": [721, 523, 328, 151]}, "seebeck_coefficient_with_scattering_by_density_of_states_microvolt_per_K": {"300 K": [512, 315, 130, 23], "600 K": [597, 399, 206, 60], "900 K": [653, 455, 260, 94]}, "seebeck_coefficient_by_axis_microvolt_per_K": {"a": {"300 K": [564, 367, 180, 63], "600 K": [664, 466, 273, 113], "900 K": [724, 526, 330, 153]}, "c": {"300 K": [547, 350, 163, 20], "600 K": [624, 426, 231, 54], "900 K": [668, 470, 273, 91]}}, "conductivity_over_relaxation_time_1e18_per_ohm_m_s": {"300 K": [0.034, 0.34, 3.4, 29], "600 K": [0.032, 0.32, 3.1, 28], "900 K": [0.029, 0.29, 2.9, 26]}, "conductivity_over_relaxation_time_by_axis_1e18_per_ohm_m_s": {"a": {"300 K": [0.048, 0.48, 4.8, 42], "600 K": [0.045, 0.45, 4.5, 40], "900 K": [0.042, 0.42, 4.1, 38]}, "c": {"300 K": [0.0065, 0.064, 0.61, 3.3], "600 K": [0.0049, 0.049, 0.46, 2.8], "900 K": [0.0036, 0.036, 0.34, 2.3]}}, "fermi_level_below_the_valence_band_top_eV": {"300 K": [-0.11, -0.05, 0.03, 0.18], "600 K": [-0.27, -0.15, -0.02, 0.16], "900 K": [-0.46, -0.28, -0.09, 0.14]}, "conductivity_mass_in_electron_masses": {"300 K": [0.83, 0.82, 0.83, 0.97], "600 K": [0.89, 0.89, 0.9, 1.0], "900 K": [0.97, 0.98, 0.99, 1.1]}, "seebeck_mass_in_electron_masses": {"300 K": [1.7, 1.7, 1.7, 2.1], "600 K": [1.8, 1.8, 1.9, 2.1], "900 K": [1.9, 1.9, 2.0, 2.1]}, "highest_power_factor_over_relaxation_time_1e10_W_per_m_K2_s": {"300 K": 12, "600 K": 35, "900 K": 59}, "doping_at_that_power_factor_per_cm3": {"300 K": 3e+20, "600 K": 7e+20, "900 K": 1e+21}, "seebeck_coefficient_at_that_power_factor_microvolt_per_K": {"300 K": 117, "600 K": 131, "900 K": 151}, "gap_of_these_bands_eV": 2.01}, "ground_state": {"method": "r²SCAN", "program": "dft", "energy_above_hull_meV_per_atom": 35, "magnetic_order": "none"}, "notes_on_the_results": {"notes": ["The bands have a gap of 2.01 eV, against a gap of 2.30 eV without spin–orbit coupling.", "Within 0.3 eV of their top, the valence bands have maxima at X (2 valleys). Valleys with a barrier of under 15 meV between them count as one.", "The highest power factor is sought among the dopings of 10¹⁷ to 10²¹ per cm³ that give the coefficient the carriers' own sign, and leave the Fermi level within 0.5 eV of the gap. At 900 K it is still rising at one of those limits.", "The remaining notes are on the crystal's structure and ground state.", "Another structure of this formula, a measured one (COD 4002370) in space group Pcca, lies 19 meV per atom below the crystal.", "Without spin–orbit coupling, a wide gap in r²SCAN of an oxide of Bi is typically within about 10% of the measured edge of absorption."]}, "run_times": {"this_property": ["r²SCAN+SOC single point with band energies, 2 runs (5 atoms, 150 k-points): 13 s (bands at 70 k-points) and 18 s (bands at 91 k-points) on 4 vCPUs (Intel Xeon).", "r²SCAN+SOC single point with band energies (5 atoms, 150 k-points, bands at 154 k-points): 14 s on 16 vCPUs (Intel Xeon).", "BoltzTraP2, band interpolation and Boltzmann transport (5 atoms, 6 bands, 275 irreducible k-points): 9 s on 4 vCPUs (AMD EPYC).", "BoltzTraP2, band interpolation and search for valleys (5 atoms, 6 bands, 275 irreducible k-points): 4 s on 4 vCPUs (AMD EPYC).", "Together these used 6.7 vCPU-minutes."]}}